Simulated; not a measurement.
{"step": "Al(Me-amd)(C2H5)2* → Al(C2H5)2* + Me-amd*", "abbreviations": {"Me-amd": "N,N'-dimethylacetamidinate, C4H9N2"}, "face": "RuAl(110)", "about": "Part of a network of reactions for the thermal atomic layer deposition of RuAl on itself. The slab was cut from the crystal at rev-vdW-DF2's lattice (a = 2.993 Å), and is 6.3 Å thick, with its lowest 50% of atoms held and Al and Ru outermost. In rev-vdW-DF2 its surface energy is 42% above that of the lowest face that was tried, (100), at chemical potentials midway between those of the film's equilibria with its two neighbouring solids. In rev-vdW-DF2's tests of this slab with Cl, CO and an adatom, a finer k-mesh than the energies' moved an energy of adsorption by up to 0.007 eV (0.4%), a wider cell (where the site was the same) by 0.01 eV (0.6%), and more held layers by 0.05 eV (2.7%), where the percentages are of those energies' mean size. The clean slab has no moment in rev-vdW-DF2, but r²SCAN+rVV10 has a magnetic state that is 1 meV an atom lower, which isn't used.", "method": "Plane-wave PAW DFT in our DFT code. rev-vdW-DF2 made the structures and vibrations, from starts that learned potentials proposed, and r²SCAN+rVV10, optB88-vdW and RPBE are single points on those structures. optB88-vdW is close kin to rev-vdW-DF2, so their agreement shows little, and RPBE has no dispersion, so it binds large fragments too weakly. A star marks what is adsorbed. Each fragment is alone in its cell on a clean face, where a film that grows is crowded and rough. Energies are electronic, with no zero-point energy unless they say so. The slab is Al56Ru56, with its lowest 56 atoms held, in a cell of 1.77 nm² by 25 Å, with a dipole correction. Its k-mesh is 2×2 shifted for structures and 3×3 shifted for energies, which are extrapolated from a Gaussian smearing of 0.2 eV. Each energy had a search for lower electronic states. rev-vdW-DF2's also tested for a magnet, and the other methods have spin only where it found one. Wavenumbers are with the slab held still, so by the reduced mass the stretch of a bond to one of its atoms is too low, by up to about half where that atom is much the lighter. Reactants and products are each at their lowest found, and apart, from runs that aren't among those timed here. Free molecules and solids were relaxed in rev-vdW-DF2 too, in cells and meshes of their own, and each method has one cutoff for them and the slab. Atoms count as bonded within 1.22 times the sum of their covalent radii plus 0.1 Å, and hollows of different stacking aren't told apart.", "search": "The learned potential PET-MAD began 32 scans, and refined the lowest, which it also tried at 24 other places. Another learned potential climbed from 32 copies of the lowest tops. DFT tried 3 of the lowest paths, and a lower one may exist. Moves between sites and conformers are taken to be faster than the step. One calculator jumped between all these structures, which is the likely cause of any warning on its trajectory's energy.", "known_errors": ["Against 15 barriers of small molecules on Ru, Rh, Ir and NiAl, derived from measurements (three are those of functionals that match molecular beams, one of them RPBE), the mean absolute error was 0.41 eV (46% of the mean size) in rev-vdW-DF2, 0.50 (55%) in r²SCAN+rVV10, 0.35 (39%) in optB88-vdW and 0.16 (18%) in RPBE. On average rev-vdW-DF2 put the 7 from the gas 0.56 eV (77%) too low, the 5 splittings on the surface 0.29 eV (31%) too low and the 3 recombinations 0.28 eV (22%) too high. In rev-vdW-DF2, 29 differences between them of over 0.2 eV (0.87 on average) were 58% off, and 86% had the right sign. So rev-vdW-DF2 missed our pass mark (0.2 eV and 25%, with differences under 50% off and 85% right in sign). RPBE met it. Trends between faces are barely tested. No measured case had a halogen, a precursor or a large ligand, or was on Mo or a silicide.", "In all 26 whole reactions that were checked against tabulated enthalpies (of metal halides, carbonyls and RuO₄), all four methods put the way from the gaseous precursor to the film too far uphill, by a mean 1.6 to 1.9 eV a molecule (47% to 57% of the mean size). Their spread doesn't show this error, and how it's shared among the steps is unknown.", "A random 162 steps were searched again on PET-MAD alone, about three times as hard and from another seed. In rev-vdW-DF2 its top was over 0.1 eV lower (about 14% of a typical barrier) in 24, and that much higher in 11. Only 10 of the lower ones were converged saddles that lead to the products, and those were at most 0.5 eV lower.", "As a test of the program alone, VASP made r²SCAN+rVV10 single points on the same structures for 1099 steps of smaller fragments without spin. Its barriers differed from our DFT code's by a mean 0.004 eV (0.6% of their mean size), and by at most 0.03."], "outcome": "The top is a saddle that was converged on DFT's forces, with a negative curvature along its mode. DFT relaxations from its two sides gave the structures before and after it. Those could stop at 0.05 eV/Å, so either may be a shelf and no true minimum.", "top_above_the_reactants_eV": {"rev-vdW-DF2": 0.24, "r²SCAN+rVV10": 0.37, "optB88-vdW": 0.26, "RPBE": 0.1, "range": "0.27 eV, 111% of their mean size (0.13 eV without RPBE)"}, "top_above_the_free_molecule_eV": {"rev-vdW-DF2": -2.14, "r²SCAN+rVV10": -2.43, "optB88-vdW": -2.05, "RPBE": 0.23, "range": "2.66 eV, 155% of their mean size (0.38 eV without RPBE)", "signs": "differ, but only by RPBE's"}, "reaction_energy_eV": {"rev-vdW-DF2": -0.04, "r²SCAN+rVV10": 0.08, "optB88-vdW": 0.02, "RPBE": -0.58, "range": "0.66 eV, 367% of their mean size (0.12 eV without RPBE)", "signs": "differ"}, "rates": {"about": "By transition-state theory, at kT/h over the highest in free energy of the top and the two sides, with no tunnelling, diffusion or count of equivalent paths. Where two fragments meet, a constant is per site, and is to be multiplied by both coverages. The adsorbate's atoms vibrate harmonically on a rigid slab, with imaginary modes and those under 50 cm⁻¹ raised to that, which understates the entropy of what is loosely bound.", "°C": [200, 300, 400], "forward": {"rev-vdW-DF2_zero_point_change_to_the_top_eV": 0.0, "rev-vdW-DF2_prefactor_over_the_top_at_300_°C_per_s": "1.2e+13", "log10_rate_constant_per_s": {"rev-vdW-DF2": [10.5, 11.0, 11.3], "r²SCAN+rVV10": [9.1, 9.8, 10.4], "optB88-vdW": [10.2, 10.7, 11.1], "RPBE": [12.0, 12.2, 12.3], "range": [2.9, 2.4, 1.9], "range_without_RPBE": [1.4, 1.2, 0.9]}}, "backward": {"rev-vdW-DF2_zero_point_change_to_the_top_eV": -0.01, "rev-vdW-DF2_prefactor_over_the_top_at_300_°C_per_s": "1.6e+11", "log10_rate_constant_per_s": {"rev-vdW-DF2": [8.3, 8.8, 9.1], "r²SCAN+rVV10": [8.3, 8.8, 9.1], "optB88-vdW": [8.7, 9.1, 9.4], "RPBE": [4.0, 5.2, 6.1], "range": [4.7, 3.9, 3.3], "range_without_RPBE": [0.4, 0.3, 0.3]}}, "from_the_gas": {"about": "Of an ideal gas that is trapped at every collision, and then either leaves or takes this step, on 15 sites a nm².", "collisions_per_site_and_s_at_10_Pa": [6200.0, 5600.0, 5200.0], "log10_chance_per_collision": {"rev-vdW-DF2": [0.0, 0.0, 0.0], "r²SCAN+rVV10": [0.0, 0.0, 0.0], "optB88-vdW": [0.0, 0.0, 0.0], "RPBE": [-11.7, -11.2, -10.8], "range": [11.7, 11.2, 10.8], "range_without_RPBE": [0.0, 0.0, 0.0]}}}, "in_rev-vdW-DF2": {"apart": {"Al(Me-amd)(C2H5)2*": "Al to 1 Al and 2 Ru; C to 1 Ru; N to 1 Al; N to 1 Ru", "Al(C2H5)2*": "Al to 2 Al and 2 Ru; C to 1 Ru", "Me-amd*": "N to 1 Ru (×2)"}, "along_the_path": {"before": {"eV_against_the_top_on_the_structures_mesh": -0.04, "parting_Al1–N26_Å": 2.11, "bonded": "Al to 2 Al and 2 Ru; C to 1 Ru; H to 1 Ru; N to 1 Ru; N to 1 Al"}, "top": {"eV_against_the_top_on_the_structures_mesh": 0.0, "parting_Al1–N26_Å": 2.39, "bonded": "Al to 2 Al and 2 Ru; C to 1 Ru; H to 1 Ru; N to 1 Ru; N to 1 Al"}, "after": {"eV_against_the_top_on_the_structures_mesh": -0.3, "parting_Al1–N26_Å": 3.5, "bonded": "Al to 2 Al and 2 Ru; C to 1 Ru; H to 1 Ru; N to 1 Ru; N to 1 Al and 1 Ru"}}, "at_the_top": {"bonds_to_the_slab_Å": {"Al1–Ru(s)": [2.45, 2.53], "Al1–Al(s)": [2.74, 2.95], "C2–Ru(s)": [2.27], "H7–Ru(s)": [2.01], "N20–Ru(s)": [2.13], "N26–Al(s)": [2.1]}, "own_bonds_Å": {"Al1–C2": 2.38, "C2–C5": 1.53, "Al1–C9": 1.99, "C9–C12": 1.53, "C16–N20": 1.47, "N20–C21": 1.32, "C21–C22": 1.51, "Al1–N26": 2.39, "C21–N26": 1.38, "N26–C27": 1.48}, "bader_charge_e": 0.07, "bader_charges_e": {"Al1": 1.96, "C2": -0.32, "C5": 0.03, "C9": -0.64, "C12": 0.04, "C16": 0.3, "N20": -1.09, "C21": 0.97, "C22": 0.01, "N26": -1.35, "C27": 0.28}, "work_function_eV": {"clean": 4.91, "with_it": 4.01}, "d_band_centre_of_the_bonded_atoms_when_clean_eV": -0.83, "largest_move_of_a_slab_atom_Å": 0.22, "wavenumbers_cm-1": "70i 48 66 72 89 93 101 113 130 144 156 159 172 199 214 228 231 239 251 261 278 295 341 348 388 396 451 517 552 565 595 609 613 788 896 900 931 934 962 982 991 994 1009 1068 1081 1087 1089 1121 1162 1179 1214 1274 1296 1309 1348 1359 1364 1381 1385 1398 1401 1404 1408 1426 1431 1439 1443 1446 1449 1456 1497 2548 2747 2833 2887 2888 2898 2919 2925 2929 2935 2950 2956 2974 2983 2983 2990 2998 2999 3087", "structure_Å": "Al1 0.00 0.00 1.98; C2 2.13 1.04 2.28; H3 1.51 0.75 3.17; H4 2.93 0.29 2.34; C5 2.72 2.39 2.68; H6 1.97 3.19 2.73; H7 3.55 2.75 1.99; H8 3.23 2.34 3.66; C9 -0.85 0.34 3.75; H10 -0.71 1.43 3.91; H11 -0.28 -0.15 4.55; C12 -2.34 -0.01 3.87; H13 -2.54 -1.08 3.69; H14 -2.95 0.54 3.13; H15 -2.74 0.24 4.87; C16 4.75 -1.87 2.87; H17 5.19 -2.83 3.19; H18 4.64 -1.20 3.73; H19 5.46 -1.40 2.17; N20 3.47 -2.09 2.16; C21 2.36 -2.15 2.87; C22 2.38 -2.32 4.37; H23 3.38 -2.23 4.80; H24 1.72 -1.60 4.86; H25 2.00 -3.33 4.62; N26 1.14 -2.08 2.23; C27 0.04 -2.78 2.94; H28 0.21 -3.87 2.97; H29 -0.90 -2.59 2.39; H30 -0.11 -2.40 3.97; Al(s) -1.19 1.83 -0.01; Al(s) 1.18 -1.69 0.17; Ru(s) 1.30 1.01 0.16; Ru(s) -1.31 -0.79 -0.04; Ru(s) 3.65 2.71 -0.01; Ru(s) 3.66 -2.48 0.07"}}, "notes": ["Whatever has over nine atoms other than H is in a wider cell than the rest. Each energy is taken against its own cell's clean slab.", "In RPBE the reactant lies above the free molecule at this structure, so that method's rates here mean little.", "No barrier was sought between the gas and its adsorbed state."], "run_times": ["a search for a fragment's poses with the learned potential PET-MAD (142 atoms): 2,053 s on 16 vCPUs (Intel Xeon).", "a search for a step's saddles with the learned potential PET-MAD (142 atoms): 2,766 s on 16 vCPUs (AMD EPYC).", "rev-vdW-DF2 search for a saddle and its ends in our DFT code, with the learned potential PET-MAD choosing the steps, 2 runs (142 atoms): 1,715 to 2,885 s each on 16 vCPUs (Intel Xeon).", "rev-vdW-DF2 relaxation of a slab in our DFT code (112 atoms): 59 s on 16 vCPUs (Intel Xeon).", "rev-vdW-DF2 single point on a slab in our DFT code, with a search for lower electronic states, 3 runs (112 to 142 atoms): 43 to 1,091 s each on 16 vCPUs (AMD EPYC, Intel Xeon).", "r²SCAN+rVV10 single point on a slab in our DFT code, with a search for lower electronic states, 2 runs (112 to 142 atoms): 177 to 248 s each on 16 vCPUs (AMD EPYC).", "optB88-vdW single point on a slab in our DFT code, with a search for lower electronic states, 2 runs (112 to 142 atoms): 154 to 302 s each on 16 vCPUs (AMD EPYC, Intel Xeon).", "RPBE single point on a slab in our DFT code, with a search for lower electronic states, 2 runs (112 to 142 atoms): 69 to 240 s each on 16 vCPUs (AMD EPYC, Intel Xeon).", "searches for saddles and their ends with a learned potential, and not DFT (142 atoms): 12 s on one shared H100.", "rev-vdW-DF2 force constants of an adsorbate by finite differences in our DFT code, 5 runs (142 atoms): 836 to 3,056 s each on 16 vCPUs (AMD EPYC, Intel Xeon)."]}